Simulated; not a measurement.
{"film": "organosilicate glass (SiCOH) with two methyl groups to three Si", "guest": "Fe", "method": "Plane-wave PAW DFT in our DFT code, at Γ, in fixed periodic cells with one added atom of the guest. Many starts were proposed by a learned potential, and r²SCAN found every structure here, with a cutoff of 330 eV, coarse grids and a held total spin. Energies are single points at those structures, with a free spin and the program's search for lower electronic states, in r²SCAN, r²SCAN+rVV10 and PBEsol at 570 eV, and in HSE06 and DD-PBE0 at 510 eV. (The cutoffs are smooth, and the program's warnings quote their upper ends, 10% higher.) Another method may prefer another site, spin or path than r²SCAN's. DD-PBE0 is PBE0 with 1/ε∞ of exact exchange, here 0.48. A full shell with a wide gap was tested for a magnetic state only in r²SCAN. There is no spin–orbit coupling, and no thermal or zero-point term. A cell's highest filled and lowest empty Kohn–Sham levels are given where they lie at the guest, shifted for its images, which can put them outside the gap.", "cells": "The film is modelled by 5 periodic cells, with no surface, which were chosen from 12 for a low energy and a wide gap. Each was built from chosen groups, with no dangling bond, by Wooten, Winer and Weaire's bond switching on our own rough springs, at a chosen 1.45 g/cm³, so its chemistry is assumed, and a deposited film has more defects. The learned potential PET-MAD-S 1.6 then relaxed each, with or without a brief anneal, and kept whichever of 50 or more local disturbances lowered it, and r²SCAN+rVV10 relaxed it to zero stress. This record uses 4 of them.", "check_against_measurements": "We found no measured energy of solution or charge level to check these against. Ten ions' bonds in silica, two silicate glasses and As₂Se₃ were a mean of 3.7% from those in X-ray absorption, and mostly too long, which missed our mark of 3%. The measured ions have compensating charges nearby, which these lack, and six are in a glass of another composition.", "known_errors": "Cells scatter by a median 0.14 eV, and in 10 trials another seed's first search moved the stablest energy by a mean of 0.15 eV (each about 6% of a typical one), and at worst by 0.65 eV. In cells four times as large, 9 energies at charge +1 moved by a mean of 0.02 eV (about 1%), 16 at +2 by 0.10 eV (2%), and 10 at higher charges by 0.25 eV (5%), and at worst by 0.53 eV. About a tenth of charged sites have a potential that is centred away from the guest, and can be further off. VASP's r²SCAN, at the same structures, differed from 21 energies of solution by a mean of 0.04 eV (1.5%). A search twice as hard found a site over 0.1 eV lower for 16 of 81 charges, and ended that much higher for 3. Real films have rarer and deeper sites, and other defects, than a few small cells do, and their density may differ.", "film_alone": {"atoms_in_a_cell": {"Si": 27, "C": 18, "O": 45, "H": 54}, "density_g_per_cm3": 1.6, "r²SCAN_permittivity_at_Γ_as_a_median_of_three_cells": {"static": 3.08, "optical": 2.09}, "gap_at_Γ_eV": {"r²SCAN": 6.3, "r²SCAN+rVV10": 6.16, "PBEsol": 5.66, "HSE06": 7.13, "DD-PBE0": 9.95}}, "definitions": "An energy of solution is that of moving one atom from its own crystal (ferromagnetic bcc Fe, relaxed in each semilocal method on a dense mesh), or from the vacuum, to the lowest site found in a cell. Any electrons go to or from the middle of that method's gap. A real contact sets another Fermi level, and each eV higher adds the charge × 1 eV, so a negative energy needn't mean that the metal dissolves. A charge is the whole cell's, and needn't be the guest's oxidation state. Its images are corrected by Kumagai and Oba's scheme. Charges from −1 to +2 were tried. A learned potential relaxed over 100 starts in a cell, in its voids and its bonds, and at each charge r²SCAN relaxed the lowest few and some others. The guest replaces no atom, so a slow reaction with the film could end lower. A charge has values only if r²SCAN leaves no loose electron, hole or spin in the film in at least half of the cells, though the film's own bonds may take up or give a pair of electrons. A level under 0 or over the gap lies in a band. Two of the film's atoms count as bonded up to 0.33 Å over their covalent radii's sum, unless both are Si, Ge, B or P and they share two or more N, O or C neighbours. A bond is listed as broken or made only if their distance also changes by over 0.5 Å, and a metal's contacts with metals, Si or Ge aren't listed.", "stablest_charge_at_mid-gap": {"r²SCAN": "+1", "r²SCAN+rVV10": "+1", "PBEsol": "+1", "HSE06": "+1", "DD-PBE0": "+2"}, "its_mean_energy_of_solution_eV": {"from_its_crystal": {"r²SCAN": 3.02, "r²SCAN+rVV10": 2.94, "PBEsol": 3.79}, "from_the_free_atom": {"r²SCAN": -1.6, "r²SCAN+rVV10": -1.95, "PBEsol": -1.87, "HSE06": -1.31, "DD-PBE0": -1.35}}, "references'_moments_μB": {"the_free_atom": 4.0, "an_atom_of_its_crystal": {"r²SCAN": 2.6, "r²SCAN+rVV10": 2.6, "PBEsol": 2.1}}, "mean_charge_levels_over_the_valence_edge_eV": {"r²SCAN": {"+2/+1": 2.0, "+1/0": 3.51, "0/−1": 5.12}, "r²SCAN+rVV10": {"+2/+1": 2.02, "+1/0": 3.53, "0/−1": 5.13}, "PBEsol": {"+2/+1": 1.67, "+1/0": 3.32, "0/−1": 4.59}, "HSE06": {"+2/+1": 2.88, "+1/0": 4.18, "0/−1": 5.94}, "DD-PBE0": {"+2/+1": 5.03, "+1/0": 5.7, "0/−1": 8.22}}, "methods_agree_on": {"the_stablest_charge": false, "the_sign_from_its_crystal": true, "the_sign_from_the_free_atom": true}, "by_charge": {"−1": {"mean_from_its_crystal_eV": {"r²SCAN": 5.35, "r²SCAN+rVV10": 5.44, "PBEsol": 6.04}, "mean_from_the_free_atom_eV": {"r²SCAN": 0.72, "r²SCAN+rVV10": 0.55, "PBEsol": 0.38, "HSE06": 1.68, "DD-PBE0": 2.68}, "r²SCAN_lowest_sites": {"cell 1": {"from_its_crystal_eV": 5.19, "charge_correction_in_that_eV": 0.47, "film's_bonds_changed": {"broken": {"Si–O": 1}}, "neighbours_Å": "O 1.85, Si 2.31", "guest's_Bader_charge_e": 0.44, "cell's_moment_μB": 3.0, "guest's_Hirshfeld_moment_μB": 2.95, "highest_filled_level": {"over_the_film's_valence_edge_eV": 5.44, "share_on_the_guest": 0.8}, "lowest_empty_level": {"over_the_film's_valence_edge_eV": 7.19, "share_on_the_guest": 0.45}, "atoms_within_3.6_Å_of_the_guest_xyz": "O -0.24 1.26 -1.33; Si -0.20 -2.12 0.90; H 1.88 1.78 0.53; Si 0.29 1.03 -2.81; H 1.04 2.00 2.07; C 2.02 1.86 1.61; H 2.45 0.92 1.96; O -1.45 -2.99 0.20; O -0.58 -2.27 2.52; O 1.11 -3.17 0.80; O -1.91 -1.90 -2.18; O 1.94 0.89 -2.85; O -0.28 -0.32 -3.54; H -2.85 0.92 -1.99"}, "cell 2": {"from_its_crystal_eV": 5.39, "charge_correction_in_that_eV": 0.47, "film's_bonds_changed": {"broken": {"Si–O": 1, "C–H": 1}, "made": {"Si–H": 1}}, "neighbours_Å": "O 1.84, C 1.98", "guest's_Bader_charge_e": 0.62, "cell's_moment_μB": 3.0, "guest's_Hirshfeld_moment_μB": 2.96, "highest_filled_level": {"over_the_film's_valence_edge_eV": 6.03, "share_on_the_guest": 0.91}, "atoms_within_3.6_Å_of_the_guest_xyz": "O 1.70 0.72 0.00; C -1.54 -1.23 -0.17; H -1.47 -1.60 -1.20; H -2.51 -0.75 -0.04; H -1.19 1.71 -2.14; Si -1.27 -2.52 1.05; H 0.01 0.76 -2.99; H 1.91 -0.81 -2.35; O 0.29 -2.74 1.53; Si 2.90 1.13 0.92; O 1.98 -2.61 -0.57; H -2.49 1.43 1.69; C -0.94 1.29 -3.12"}, "cell 3": {"from_its_crystal_eV": 5.43, "charge_correction_in_that_eV": 0.52, "film's_bonds_changed": {"broken": {"C–H": 1}}, "neighbours_Å": "H 1.63, C 2.03", "guest's_Bader_charge_e": 0.45, "cell's_moment_μB": 3.0, "guest's_Hirshfeld_moment_μB": 3.03, "highest_filled_level": {"over_the_film's_valence_edge_eV": 6.11, "share_on_the_guest": 0.93}, "atoms_within_3.6_Å_of_the_guest_xyz": "H -0.37 0.35 -1.55; C 0.70 -0.36 1.87; H 1.32 0.53 2.02; H 1.37 -1.23 1.79; H 1.68 -1.12 -1.97; H -0.56 2.59 1.55; H -3.07 0.10 -0.43; Si -0.47 -0.56 3.20; H 0.17 -2.86 -1.68; H 2.69 1.97 0.37; H -1.35 -2.18 -2.25; H -1.32 -3.17 -0.80; H 3.22 -0.86 -1.16; O -1.86 0.33 3.06"}, "cell 4": {"from_its_crystal_eV": 5.38, "charge_correction_in_that_eV": 0.52, "film's_bonds_changed": {"broken": {"C–H": 1}}, "neighbours_Å": "H 1.63, C 2.02", "guest's_Bader_charge_e": 0.43, "cell's_moment_μB": 3.0, "guest's_Hirshfeld_moment_μB": 3.03, "highest_filled_level": {"over_the_film's_valence_edge_eV": 6.04, "share_on_the_guest": 0.94}, "atoms_within_3.6_Å_of_the_guest_xyz": "H -0.17 -1.29 0.99; C 0.37 1.61 -1.17; H 1.46 1.63 -1.24; H 0.04 2.49 -0.60; H -1.19 -2.67 -0.93; H 0.77 2.50 1.92; Si -0.37 1.64 -2.80; H 2.80 0.81 1.57; H 0.43 -0.54 3.31; H 2.76 -1.49 -1.55"}}}, "0": {"mean_from_its_crystal_eV": {"r²SCAN": 3.38, "r²SCAN+rVV10": 3.39, "PBEsol": 4.28}, "mean_from_the_free_atom_eV": {"r²SCAN": -1.25, "r²SCAN+rVV10": -1.49, "PBEsol": -1.38, "HSE06": -0.7, "DD-PBE0": -0.57}, "r²SCAN_lowest_sites": {"cell 1": {"from_its_crystal_eV": 3.41, "film's_bonds_changed": {"broken": {"C–H": 1}}, "neighbours_Å": "H 1.62, C 2.02, O 2.12", "guest's_Bader_charge_e": 1.01, "cell's_moment_μB": 4.0, "guest's_Hirshfeld_moment_μB": 3.65, "highest_filled_level": {"over_the_film's_valence_edge_eV": 3.05, "share_on_the_guest": 0.89}, "lowest_empty_level": {"over_the_film's_valence_edge_eV": 4.91, "share_on_the_guest": 0.72}, "atoms_within_3.6_Å_of_the_guest_xyz": "H 0.63 -1.45 0.31; C -1.68 1.00 0.51; O 1.21 1.54 -0.80; H -1.37 1.74 1.25; H -2.45 0.36 0.95; H 2.66 -0.32 1.24; Si -2.28 1.79 -1.01; Si 2.52 1.91 0.18; Si 0.55 2.37 -2.12; O -1.03 2.49 -1.81; O 0.54 -1.15 -3.03; H -1.88 -1.16 2.47; C 3.35 0.39 0.78; H 2.83 -1.83 -1.09"}, "cell 2": {"from_its_crystal_eV": 3.37, "film's_bonds_changed": {"broken": {"C–H": 1}}, "neighbours_Å": "H 1.61, C 2.04, O 2.15", "guest's_Bader_charge_e": 1.02, "cell's_moment_μB": 4.0, "guest's_Hirshfeld_moment_μB": 3.66, "highest_filled_level": {"over_the_film's_valence_edge_eV": 3.25, "share_on_the_guest": 0.91}, "lowest_empty_level": {"over_the_film's_valence_edge_eV": 5.06, "share_on_the_guest": 0.72}, "atoms_within_3.6_Å_of_the_guest_xyz": "H -0.24 -0.42 1.54; C 0.90 -1.01 -1.53; O -0.99 1.67 -0.92; H 1.85 -1.35 -1.11; H 0.29 -1.89 -1.75; O 0.09 2.81 1.10; Si 1.14 0.08 -2.95; Si -1.54 1.39 -2.50; Si -0.82 3.14 -0.19; H -2.71 -0.64 -1.86; H 0.66 -2.82 1.75; O -0.29 0.81 -3.34; O 2.17 1.26 -2.50; H -3.44 0.91 0.24"}, "cell 3": {"from_its_crystal_eV": 3.4, "film's_bonds_changed": {"broken": {"C–H": 1}}, "neighbours_Å": "H 1.63, C 2.04, O 2.26, O 2.39", "guest's_Bader_charge_e": 1.06, "cell's_moment_μB": 4.0, "guest's_Hirshfeld_moment_μB": 3.67, "highest_filled_level": {"over_the_film's_valence_edge_eV": 3.39, "share_on_the_guest": 0.91}, "lowest_empty_level": {"over_the_film's_valence_edge_eV": 5.08, "share_on_the_guest": 0.73}, "atoms_within_3.6_Å_of_the_guest_xyz": "H 0.83 1.37 -0.31; C -0.06 -1.84 -0.87; O -1.99 0.15 1.07; O 0.09 -0.27 2.37; H 0.45 -1.71 -1.84; H 0.59 -2.48 -0.26; Si -1.51 -0.52 2.49; O -3.03 0.65 -1.28; Si -1.63 -2.71 -1.16; H 3.06 0.31 1.49; Si -3.37 0.65 0.30; H -0.94 3.36 -0.34; Si 1.51 -0.56 3.16"}, "cell 4": {"from_its_crystal_eV": 3.33, "film's_bonds_changed": {"broken": {"C–H": 1}}, "neighbours_Å": "H 1.63, C 2.00, O 2.08", "guest's_Bader_charge_e": 1.02, "cell's_moment_μB": 4.0, "guest's_Hirshfeld_moment_μB": 3.62, "highest_filled_level": {"over_the_film's_valence_edge_eV": 2.97, "share_on_the_guest": 0.89}, "lowest_empty_level": {"over_the_film's_valence_edge_eV": 4.73, "share_on_the_guest": 0.71}, "atoms_within_3.6_Å_of_the_guest_xyz": "H 0.10 -0.61 -1.51; C 1.32 -0.04 1.51; O -1.88 0.87 0.19; H 1.61 -1.09 1.56; H 0.96 0.25 2.50; O 2.71 0.99 -0.70; Si 2.72 0.96 0.94; H -0.33 -3.02 0.02; Si -3.01 0.25 -0.93; Si -2.00 2.30 1.08; H -2.07 -1.90 -1.61; C -2.95 -1.56 -1.07; H -0.43 1.94 2.92; H 0.15 0.99 -3.41; O -1.05 3.41 0.39"}}}, "+1": {"mean_from_its_crystal_eV": {"r²SCAN": 3.02, "r²SCAN+rVV10": 2.94, "PBEsol": 3.79}, "mean_from_the_free_atom_eV": {"r²SCAN": -1.6, "r²SCAN+rVV10": -1.95, "PBEsol": -1.87, "HSE06": -1.31, "DD-PBE0": -1.29}, "r²SCAN_lowest_sites": {"cell 1": {"from_its_crystal_eV": 2.94, "charge_correction_in_that_eV": 0.51, "film's_bonds_changed": "none", "neighbours_Å": "O 2.08, O 2.08, O 2.19, O 2.21", "guest's_Bader_charge_e": 0.84, "cell's_moment_μB": 3.0, "guest's_Hirshfeld_moment_μB": 2.88, "highest_filled_level": {"over_the_film's_valence_edge_eV": 3.25, "share_on_the_guest": 0.89}, "atoms_within_3.6_Å_of_the_guest_xyz": "O -1.44 0.27 1.48; O -0.01 0.81 -1.92; O 0.92 -0.30 1.96; O 0.66 -1.54 -1.45; Si -0.43 0.17 2.77; Si 0.49 -0.55 -2.75; H 1.33 2.54 0.92; H -2.88 -0.79 -0.67; O 1.52 -2.58 0.82; Si 2.13 -1.42 1.79; Si -2.97 0.83 1.13; Si 1.43 -2.87 -0.78; Si -0.28 2.36 -2.39; C -3.38 0.17 -0.54; H -3.05 0.84 -1.33; O 3.33 -0.66 1.02"}, "cell 2": {"from_its_crystal_eV": 3.08, "charge_correction_in_that_eV": 0.52, "film's_bonds_changed": "none", "neighbours_Å": "O 2.18, O 2.21, O 2.25, O 2.29, O 2.45", "guest's_Bader_charge_e": 0.87, "cell's_moment_μB": 3.0, "guest's_Hirshfeld_moment_μB": 2.85, "highest_filled_level": {"over_the_film's_valence_edge_eV": 3.68, "share_on_the_guest": 0.88}, "atoms_within_3.6_Å_of_the_guest_xyz": "O 1.44 0.96 -1.33; O -1.89 1.09 -0.32; O -0.76 -0.82 1.95; O 0.89 -2.05 0.46; O -0.33 -0.46 -2.39; O -0.31 2.16 1.43; Si 0.62 -1.71 2.05; Si -1.90 1.96 1.09; Si 1.03 0.30 -2.78; O 2.95 0.82 0.80; O 1.81 -0.75 2.58; Si -1.43 -1.67 -2.38; O -0.82 -2.83 -1.40; Si 2.83 1.55 -0.65; Si 0.63 -3.16 -0.74; Si -3.19 0.41 -1.08; O -2.76 -1.01 -1.72; Si -2.10 -0.41 2.84; O -2.59 1.01 2.22"}, "cell 3": {"from_its_crystal_eV": 3.05, "charge_correction_in_that_eV": 0.51, "film's_bonds_changed": "none", "neighbours_Å": "O 1.94, O 1.94", "guest's_Bader_charge_e": 0.82, "cell's_moment_μB": 3.0, "guest's_Hirshfeld_moment_μB": 2.95, "highest_filled_level": {"over_the_film's_valence_edge_eV": 2.04, "share_on_the_guest": 0.79}, "lowest_empty_level": {"over_the_film's_valence_edge_eV": 4.17, "share_on_the_guest": 0.88}, "atoms_within_3.6_Å_of_the_guest_xyz": "O -0.81 -0.68 1.63; O 0.65 0.49 -1.76; H 1.05 2.18 1.28; Si -2.13 -1.65 1.16; O -1.54 1.82 -1.85; Si -0.02 1.93 -2.39; O -1.66 -2.59 -0.05; H 1.37 -2.54 -1.13; H 2.66 -1.53 -0.43; Si 1.77 -0.53 -2.50; C 2.22 -1.90 -1.36; Si -0.62 -0.02 3.19; O -3.31 -0.65 0.77; O 0.93 0.15 3.47"}, "cell 4": {"from_its_crystal_eV": 3.02, "charge_correction_in_that_eV": 0.5, "film's_bonds_changed": "none", "neighbours_Å": "O 1.95, O 2.03, O 2.37", "guest's_Bader_charge_e": 0.82, "cell's_moment_μB": 3.0, "guest's_Hirshfeld_moment_μB": 2.93, "highest_filled_level": {"over_the_film's_valence_edge_eV": 2.42, "share_on_the_guest": 0.83}, "lowest_empty_level": {"over_the_film's_valence_edge_eV": 4.39, "share_on_the_guest": 0.8}, "atoms_within_3.6_Å_of_the_guest_xyz": "O 0.65 -1.34 -1.26; O -0.87 1.34 1.26; O 1.14 2.08 0.04; Si 0.20 2.63 1.23; O 2.06 0.77 -2.00; Si 2.04 -0.84 -2.12; Si -0.19 -2.78 -1.61; H -3.16 -0.60 0.35; H -2.40 -1.24 1.81; Si -2.43 1.20 1.87; Si 2.16 2.19 -1.24; O -0.92 -3.19 -0.24; C -3.06 -0.46 1.43"}}}, "+2": {"mean_from_its_crystal_eV": {"r²SCAN": 4.18, "r²SCAN+rVV10": 4.0, "PBEsol": 4.94}, "mean_from_the_free_atom_eV": {"r²SCAN": -0.45, "r²SCAN+rVV10": -0.89, "PBEsol": -0.71, "HSE06": -0.62, "DD-PBE0": -1.35}, "r²SCAN_lowest_sites": {"cell 1": {"from_its_crystal_eV": 4.23, "charge_correction_in_that_eV": 2.06, "film's_bonds_changed": "none", "neighbours_Å": "O 2.05, O 2.07, O 2.09, O 2.16, H 2.21", "guest's_Bader_charge_e": 1.46, "cell's_moment_μB": 4.0, "guest's_Hirshfeld_moment_μB": 3.65, "highest_filled_level": {"over_the_film's_valence_edge_eV": -0.75, "share_on_the_guest": 0.9}, "lowest_empty_level": {"over_the_film's_valence_edge_eV": 0.65, "share_on_the_guest": 0.88}, "atoms_within_3.6_Å_of_the_guest_xyz": "O -0.48 0.43 -1.94; O -1.72 -0.20 1.14; O 0.57 -0.74 1.87; O 0.27 -1.77 -1.20; H 0.22 2.17 0.38; H 1.84 1.80 -0.38; C 1.32 2.25 0.47; Si -0.91 -0.48 2.58; H 1.68 1.83 1.41; Si -0.02 -1.02 -2.67; Si 1.73 -1.97 1.80; O 2.92 -1.31 0.94; Si -0.88 1.91 -2.59; O 1.00 -3.12 0.91; Si 0.85 -3.30 -0.70; Si -3.37 0.19 0.87; O -0.90 0.94 3.31; O -1.92 2.59 -1.58"}, "cell 2": {"from_its_crystal_eV": 3.96, "charge_correction_in_that_eV": 2.08, "film's_bonds_changed": "none", "neighbours_Å": "O 2.06, O 2.11, O 2.19, O 2.21, O 2.23, O 2.40", "guest's_Bader_charge_e": 1.49, "cell's_moment_μB": 4.0, "guest's_Hirshfeld_moment_μB": 3.65, "highest_filled_level": {"over_the_film's_valence_edge_eV": -0.52, "share_on_the_guest": 0.91}, "lowest_empty_level": {"over_the_film's_valence_edge_eV": 0.9, "share_on_the_guest": 0.88}, "atoms_within_3.6_Å_of_the_guest_xyz": "O -1.82 0.94 -0.23; O 1.49 0.89 -1.20; O 0.87 -1.96 0.43; O -0.24 -0.52 -2.14; O -0.67 -0.84 1.96; O -0.22 1.91 1.44; Si 0.69 -1.79 2.08; Si -1.86 1.86 1.17; Si 1.12 0.23 -2.68; O 2.99 0.76 0.89; Si -1.36 -1.74 -2.36; O -0.78 -2.91 -1.38; Si 2.92 1.49 -0.56; Si -3.16 0.31 -1.04; O 1.90 -0.89 2.61; Si 0.67 -3.20 -0.71; O -2.69 -1.09 -1.70; O -2.56 0.93 2.29; Si -2.02 -0.49 2.90"}, "cell 3": {"from_its_crystal_eV": 4.49, "charge_correction_in_that_eV": 2.0, "film's_bonds_changed": "none", "neighbours_Å": "O 2.05, O 2.09, O 2.11, O 2.16", "guest's_Bader_charge_e": 1.48, "cell's_moment_μB": 4.0, "guest's_Hirshfeld_moment_μB": 3.67, "highest_filled_level": {"over_the_film's_valence_edge_eV": -0.89, "share_on_the_guest": 0.92}, "lowest_empty_level": {"over_the_film's_valence_edge_eV": 0.62, "share_on_the_guest": 0.89}, "atoms_within_3.6_Å_of_the_guest_xyz": "O -0.58 0.21 -1.95; O 0.85 1.91 0.05; O 0.09 -1.72 1.22; O -1.87 0.37 1.02; O 1.56 -1.09 -2.06; O -2.16 -1.98 -0.03; Si 0.88 0.18 -2.83; Si -2.99 -0.58 0.18; O -0.29 0.06 3.06; Si -1.47 1.04 2.50; Si -1.01 -2.89 0.63; Si 0.81 2.67 1.58; Si 0.34 -1.41 2.88; O 1.65 1.52 -2.39; O -0.72 2.42 2.10; Si -2.15 0.50 -2.52; O -3.12 0.10 -1.27; Si 1.55 2.72 -1.31; H 2.20 0.94 2.65"}, "cell 4": {"from_its_crystal_eV": 4.03, "charge_correction_in_that_eV": 1.97, "film's_bonds_changed": "none", "neighbours_Å": "O 2.02, O 2.12, O 2.13, O 2.28, O 2.35, O 2.57", "guest's_Bader_charge_e": 1.48, "cell's_moment_μB": 4.0, "guest's_Hirshfeld_moment_μB": 3.65, "highest_filled_level": {"over_the_film's_valence_edge_eV": -0.68, "share_on_the_guest": 0.91}, "lowest_empty_level": {"over_the_film's_valence_edge_eV": 0.97, "share_on_the_guest": 0.89}, "atoms_within_3.6_Å_of_the_guest_xyz": "O -0.15 1.04 1.72; O -1.06 -1.72 -0.62; O 1.63 -0.44 -1.31; O 1.41 -1.56 0.87; O -1.26 1.15 -1.62; O -1.99 -0.68 1.48; Si 2.54 -1.42 -0.31; Si -1.79 -2.17 0.83; Si -1.76 0.75 2.25; O 0.82 2.63 -1.24; H 2.50 1.84 0.52; Si -0.10 2.02 -2.43; Si 1.22 -0.58 -2.93; Si -1.32 -2.07 -2.25; Si 1.04 1.99 2.52; O 0.07 -1.70 -2.98; Si 0.89 -2.65 2.05; O -0.65 -3.01 1.61; O 0.65 0.89 -3.30; Si -2.68 0.56 -2.30; C 2.61 1.85 1.60"}}}}, "doubts": ["The cells are too small for a higher charge, which may be stabler.", "Some of these results are doubtful; see the notes after them."], "notes_on_the_results": {"doubts": ["At charge +1 in cell 4, the program questions the state or energy in PBEsol (changed_orbitals)."]}, "run_times": ["the guest's starting places, by geometry alone, 4 runs: 15 s each on 4 vCPUs (AMD EPYC).", "relaxations with a learned potential, and not DFT, 32 runs (145 atoms): 4 to 35 s each on one shared H100.", "relaxations at each charge, in r²SCAN at the searches' cutoff, in our DFT code, 4 runs (145 atoms): 402 to 475 s each on one H100.", "single points in r²SCAN, then r²SCAN+rVV10, then PBEsol, with the search for lower states, in our DFT code, 20 runs (144 to 145 atoms): 49 to 806 s each on 8 vCPUs (AMD EPYC, AMD EPYC 9755).", "single points in HSE06, then DD-PBE0, with the search for lower states, in our DFT code, 4 runs (144 atoms): 18 to 22 s each on one H200.", "single points in HSE06, then DD-PBE0, with the search for lower states, in our DFT code, 16 runs (145 atoms): 45 to 89 s each on one H100.", "relaxations of the film with the guest taken out, in r²SCAN at the searches' cutoff, in our DFT code, 4 runs (144 atoms): 488 to 520 s each on 4 vCPUs (AMD EPYC 9755).", "single points in r²SCAN, with the search for lower states, in our DFT code, 2 runs (144 atoms): 49 to 71 s each on 8 vCPUs (AMD EPYC 9755).", "the free atom in r²SCAN, in our DFT code (1 atoms): 56 s on 8 vCPUs (AMD EPYC).", "the free atom in r²SCAN+rVV10, in our DFT code (1 atoms): 90 s on 8 vCPUs (AMD EPYC).", "the free atom in PBEsol, in our DFT code (1 atoms): 75 s on 8 vCPUs (AMD EPYC).", "the free atom in HSE06, in our DFT code (1 atoms): 60 s on 8 vCPUs (AMD EPYC).", "the free atom in DD-PBE0, in our DFT code (1 atoms): 402 s on 8 vCPUs (AMD EPYC 9755).", "the guest's own crystal, relaxed in r²SCAN, in our DFT code (1 atoms): 8 s on 8 vCPUs (AMD EPYC).", "the guest's own crystal, relaxed in r²SCAN+rVV10, in our DFT code (1 atoms): 10 s on 8 vCPUs (AMD EPYC).", "the guest's own crystal, relaxed in PBEsol, in our DFT code (1 atoms): 7 s on 8 vCPUs (AMD EPYC)."]}